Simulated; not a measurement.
{"formula": "CsH2BrF8", "space_group": "C2/m", "property": "refractive index and optical absorption", "method": {"name": "r²SCAN by independent particles, moved to HSE06's gap, without excitons, local fields, phonons or spin–orbit coupling", "program": "dft", "known_error": "In our tests on 54 crystals with direct gaps over 1.2 eV, it missed the refractive index measured below the gap by 3% on average, while Abbe numbers were about a quarter too high, and absorption near the edge was often only half the measured."}, "notes": ["The onsets rest on HSE06's gap, which is too narrow in such halides, and leave out excitons, which lower a real edge and so take back part of that error. In our tests on five, that gap lay from 1.5 eV under the measured edge of absorption to 0.3 above it.", "Coordinates of k are in the reciprocal axes of the conventional cell.", "The remaining notes are on the crystal's structure and ground state.", "The gap of a halide in r²SCAN is typically 25 to 35% too narrow, by our tests."], "caution": "Some of these results are doubtful; see the notes after them.", "structure": {"cell": {"a": 8.936, "b": 5.573, "c": 8.315, "beta": 103.93}, "sites": [["Cs", "2a", 0, 0, 0], ["H", "4i", 0.2964, 0, 0.7515], ["Br", "2c", 0, 0, 0.5], ["F", "4i", 0.2194, 0, 0.5547], ["F", "4i", 0.3219, 0, 0.8694], ["F", "8j", 0.0043, 0.2337, 0.6626]], "relaxed_in": "r²SCAN", "starting_structure": "a calculated one from the Alexandria database"}, "values": {"refractive_index_at_long_wavelengths": 1.57, "electronic_permittivity": 2.47, "refractive_index_at_589_nm": 1.6, "refractive_index_at_589_nm_by_polarisation": {"along b": 1.59, "at 16° from a": 1.6, "at 30° from c": 1.62}, "birefringence_at_long_wavelengths": 0.037, "birefringence_at_589_nm": 0.037, "abbe_number": 24, "onset_of_direct_absorption_at_1_per_μm_eV": 5.04, "onset_above_band_gap_eV": 0.07, "onset_of_direct_absorption_at_10_per_μm_eV": 5.04, "direct_absorption_at_589_nm_per_μm": 0, "efficiency_of_an_ideal_solar_cell_0.5_μm_thick_by_direct_absorption_percent": 0.0}, "ground_state": {"method": "r²SCAN", "program": "dft", "energy_above_hull_meV_per_atom": 32, "magnetic_order": "none"}, "notes_on_the_results": {"notes": ["Every transition is moved up by 0.93 eV, which makes the least direct gap 5.04 eV, as in HSE06. The band gap in HSE06 is 4.96 eV, and without phonons nothing is absorbed between the two.", "The transition across r²SCAN's least direct gap, at the zone-boundary point k = (0.5, 0.5, −0.5), is weak: its Kane energy 2|p|²/m is 0.79 eV, as a mean over polarisations. The first transition at that point whose mean Kane energy is 1 eV or more lies 0.32 eV higher. But absorption is strong just above that gap, so the transition across the least direct gap doesn't describe the edge.", "The polarisations' onsets lie close together: their spread, from where one reaches 1 per μm to where all do, is 0.07 eV.", "Up to 12 eV, the mean ε₂, smoothed by 0.1 eV, has peaks of 3.4 at 5.1 eV, 4.4 at 5.8 eV, 1.3 at 7.1 eV and 7.1 at 8.8 eV.", "Spin–orbit coupling, which is left out, narrows the band gap by 0.09 eV, and may move the onsets by as much."]}, "run_times": {"this_property": ["HSE06 single point with band energies (12 atoms, 30 k-points, bands at 5 k-points): 16 s on 16 vCPUs (Intel Xeon).", "r²SCAN single point with independent-particle optics (12 atoms, 96 k-points, 48-point k-mesh for the optics, 79 bands, k·p interpolation between the k-points): 57 s on 4 vCPUs (Intel Xeon).", "r²SCAN single point with independent-particle optics (12 atoms, 96 k-points, 1 k-point for the optics, 23 empty bands): 20 s on 4 vCPUs (Intel Xeon).", "Together these used 9.4 vCPU-minutes."]}}